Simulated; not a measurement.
{"film": "amorphous In–Ga–Zn oxide (In:Ga:Zn = 2:1:1)", "defect": "an oxygen vacancy", "method": "Plane-wave PAW DFT in VASP 6.6.1, with the potentials In_d, Ga_d_GW, Zn, O and H, at 450 eV, in a periodic amorphous cell of about 72 metal atoms, made self-consistent at the one k-point (¼, ¼, ¼). Each run begins with a rough one in PBEsol, which in a charged cell gives a BRMIX warning, as it starts from neutral atoms. Every run is a single point at a structure that r²SCAN relaxed in our DFT code, in a cell that a learned potential had quenched. A defect's structure is a minimum from a search about one site. It needn't be the lowest there, nor its charge the stable one. The cell has one defect for about 100 O, and a uniform background cancels any charge. Its O are matched to the perfect film's by the least movement, which also names any vacant site, and a distance from the defect is from the nearest of that site and its H. The O K edge is the absorption of X-rays by one O's 1s electron, in the dipole approximation, as the mean of three polarisations. The cell is made self-consistent, without spin, with a whole 1s electron or half of one taken from that O and from the cell, in the meta-GGA r²SCAN or LAK. With that density held, the empty levels are found at four special k-points. A line's energy is its level, plus the cost in total energy of the whole hole in the same functional, plus one constant for each method, which puts crystalline ZnO's highest peak at 537.6 eV, the median of seven published spectra, which span 1.1 eV. Lines are Gaussians, 1 eV wide at half height, and there are no vibrations or excitations of a second electron. Everything is for 528 to 548 eV. The edge is where the cross-section first reaches 0.25 Mb, the mean energy is weighted by it, and a peak is a maximum that stands out by 3% of the highest. An initial-state shift is the depth of r²SCAN's 1s level with no hole, less the mean in the perfect cell. For that, the levels of the half of the atoms that lie furthest from the defect are aligned with the perfect cell's. The O is the hydroxyl's, or at a vacancy the one within 4 Å whose level the vacancy changes most, up or down. It's compared with the O at the same site of the perfect film. A film's spectrum would be the mean over all its O. In, Ga and Zn count as bonded to O within 2.65, 2.35 and 2.5 Å, and to H within 2.45, 2.2 and 2.25, and H to O within 1.3.", "film's_making": "The film is modelled by 8 cubic, periodic and stoichiometric cells of 171 atoms, with no surface and no hydrogen of their own. A learned potential cooled each from a melt, at 10 K/ps from 1,900 to 700 K, at no pressure. r²SCAN relaxed the cells to zero pressure, though a cube keeps a shear stress of about 1 GPa, and aged them: it put a vacancy (neutral, and +2) or a proton at each O, or a hydride beside each metal atom, relaxed, undid that and relaxed again, and kept any form that was over 0.04 eV lower with no O–O or metal–metal bond. A wider search can still find lower ones. A sputtered or ALD film isn't made so, and its structure may differ.", "known_errors": "At three sites in r²SCAN with a whole hole, a 3×3×3 mesh in place of the four k-points changed the cross-section by 1% on average, and moved the edge and peaks by at most 0.1 eV, though a faint peak can come or go. No larger cell was tried, and no second code has repeated a spectrum.", "lab_check": "Six measured peaks of crystalline β-Ga₂O₃, In₂O₃ and Mg(OH)₂ were compared with our nearest ones. On the scale that we had fixed beforehand, from the highest peaks of ZnO and MgO, r²SCAN's with a whole hole were 1.0 eV off on average, or 30% of the peaks' spacing, which misses our bar of 15%. That matched different peaks of MgO, so after seeing the spectra we set the scale here on ZnO alone. On it the miss is 0.5 eV (15%) with a whole hole in either functional, which is no fresh test. Half a hole does as well on the oxides, but gives no separate first peak in the hydroxide. The heights weren't checked, and we found no measured spectrum of a film like these or of a defect.", "series": "O K edges: oxygen vacancies in amorphous In–Ga–Zn oxide (In:Ga:Zn = 2:1:1)", "cell": {"name": "cell 4, site 132", "atoms_with_no_defect": "In36 Ga18 Zn18 O99", "side_Å": 13.0, "film's_density_g/cm³": 6.1}, "charge": "0", "metals_about_the_vacant_site_in_the_perfect_film": "In2Zn2", "atoms_within_4_Å_of_the_defect_or_described_below,_by_their_numbers_in_this_cell,_xyz_in_Å": "the vacant site: 0.00 0.00 0.00; In 10: 1.06 -0.48 0.49; In 34: -0.83 -0.35 -1.59; Zn 59: -0.75 1.97 0.81; O 163: -0.31 -1.19 2.02; Zn 67: -2.17 -0.23 1.57; O 137: -2.75 0.18 -0.21; O 165: -1.18 2.50 -0.93; O 134: 2.44 0.72 1.47; O 108: 0.08 -2.32 -1.91; O 116: 2.09 -2.25 0.27; O 93: -1.98 -2.39 -0.15; O 120: -1.60 1.35 2.39; O 111: 0.35 0.78 -3.22; O 113: 1.92 2.64 -0.93; Ga 38: -1.34 -2.72 1.65; O 103: 0.47 3.26 1.54; In 31: 0.46 2.91 -2.32; Zn 57: -0.29 -0.34 3.82; O 83: -2.32 0.05 -3.10; Ga 52: 1.74 -3.43 -1.10", "about_this_form": ["The perfect film here is a lower form of the cell, to which the search for this defect led.", "The film doesn't go back once this defect is undone, so its changes include a lasting rearrangement."], "O": "atom 113", "is": "the most changed O within 4 Å", "neighbours_(and_how_many_O_each_metal_has)": "Zn at 1.92 Å (4 O), In at 2.03 Å (6 O), In at 2.13 Å (6 O)", "from_the_defect_Å": 3.4, "in_the_perfect_film": "Zn at 1.96 Å (4 O), Zn at 1.99 Å (4 O), In at 2.15 Å (6 O), In at 2.16 Å (6 O)", "moved_from_there_Å": 0.11, "initial-state_shift_in_r²SCAN_eV": -0.71, "of_which_the_change_from_the_perfect_film_eV": -0.51, "absorption_in_the_perfect_film": {"cross-section_in_Mb_at_every_0.5_eV_from_528_eV": {"r²SCAN, whole hole": "0.00 0.00 0.00 0.00 0.00 0.01 0.05 0.12 0.24 0.41 0.62 0.88 0.91 0.76 0.80 0.92 0.89 0.82 0.75 0.71 0.73 0.75 0.74 0.80 0.82 0.76 0.63 0.50 0.43 0.34 0.30 0.31 0.30 0.27 0.27 0.30 0.32 0.33 0.29 0.26 0.26", "r²SCAN, half a hole": "0.00 0.00 0.00 0.00 0.02 0.05 0.10 0.17 0.27 0.37 0.58 0.82 0.84 0.78 0.86 0.94 0.97 0.92 0.82 0.83 0.86 0.82 0.90 1.04 1.13 1.05 0.85 0.71 0.56 0.45 0.43 0.39 0.33 0.32 0.35 0.38 0.39 0.36 0.31 0.31 0.31", "LAK, whole hole": "0.00 0.00 0.00 0.00 0.00 0.02 0.06 0.13 0.26 0.43 0.64 0.87 0.86 0.74 0.80 0.89 0.86 0.79 0.71 0.69 0.72 0.72 0.70 0.75 0.77 0.72 0.60 0.49 0.42 0.34 0.30 0.31 0.29 0.27 0.27 0.30 0.33 0.33 0.28 0.25 0.26"}, "peaks_in_eV_(and_Mb)": {"r²SCAN, whole hole": "533.8 (0.93), 535.6 (0.93), 539.8 (0.82), 546.3 (0.33)", "r²SCAN, half a hole": "533.7 (0.86), 536.0 (0.97), 537.9 (0.86), 540.1 (1.13), 545.9 (0.39)", "LAK, whole hole": "533.7 (0.90), 535.6 (0.89), 539.8 (0.77), 546.2 (0.34)"}, "edge_eV": {"r²SCAN, whole hole": 532.04, "r²SCAN, half a hole": 531.91, "LAK, whole hole": 531.97}, "mean_energy_eV": {"r²SCAN, whole hole": 538.46, "r²SCAN, half a hole": 538.75, "LAK, whole hole": 538.43}}, "absorption_with_the_defect": {"cross-section_in_Mb_at_every_0.5_eV_from_528_eV": {"r²SCAN, whole hole": "0.00 0.00 0.00 0.01 0.03 0.08 0.14 0.24 0.43 0.68 0.93 1.00 0.80 0.60 0.56 0.54 0.55 0.56 0.55 0.61 0.69 0.77 0.84 0.81 0.69 0.57 0.54 0.55 0.47 0.37 0.32 0.29 0.29 0.35 0.37 0.34 0.33 0.31 0.30 0.31 0.35", "r²SCAN, half a hole": "0.00 0.00 0.01 0.03 0.08 0.13 0.19 0.28 0.40 0.62 0.90 1.02 0.90 0.77 0.68 0.63 0.61 0.58 0.60 0.66 0.73 0.89 1.04 1.04 0.85 0.74 0.77 0.71 0.57 0.46 0.38 0.35 0.39 0.44 0.42 0.40 0.37 0.34 0.34 0.37 0.40", "LAK, whole hole": "0.00 0.00 0.00 0.01 0.04 0.09 0.15 0.27 0.47 0.70 0.90 0.95 0.76 0.59 0.56 0.54 0.54 0.53 0.52 0.58 0.67 0.74 0.80 0.76 0.66 0.55 0.52 0.53 0.46 0.36 0.31 0.28 0.30 0.35 0.36 0.35 0.34 0.31 0.30 0.32 0.36"}, "peaks_in_eV_(and_Mb)": {"r²SCAN, whole hole": "533.3 (1.01), 539.1 (0.84), 544.9 (0.37)", "r²SCAN, half a hole": "533.4 (1.02), 539.2 (1.06), 544.6 (0.44)", "LAK, whole hole": "533.3 (0.96), 539.0 (0.80), 544.9 (0.36)"}, "edge_eV": {"r²SCAN, whole hole": 531.52, "r²SCAN, half a hole": 531.34, "LAK, whole hole": 531.44}, "mean_energy_eV": {"r²SCAN, whole hole": 538.41, "r²SCAN, half a hole": 538.59, "LAK, whole hole": 538.4}}, "change_from_the_perfect_film_eV": {"edge": {"r²SCAN, whole hole": -0.52, "r²SCAN, half a hole": -0.57, "LAK, whole hole": -0.53}, "mean energy": {"r²SCAN, whole hole": -0.05, "r²SCAN, half a hole": -0.16, "LAK, whole hole": -0.03}}, "run_times": ["r²SCAN ground state, with core levels and field gradients, in VASP, 2 runs (170 to 171 atoms): 451 to 461 s each on 16 vCPUs (AMD EPYC, Intel Xeon).", "r²SCAN single point with a core hole, and its absorption at that density, in VASP, 2 runs (170 to 171 atoms): 1,674 to 2,503 s each on 16 vCPUs (AMD EPYC, Intel Xeon).", "r²SCAN single point with half a core hole, and its absorption at that density, in VASP, 2 runs (170 to 171 atoms): 2,097 to 2,756 s each on 16 vCPUs (AMD EPYC, Intel Xeon).", "LAK single point with a core hole, and its absorption at that density, in VASP, 2 runs (170 to 171 atoms): 2,077 to 2,178 s each on 16 vCPUs (AMD EPYC, Intel Xeon).", "LAK ground state, with core levels and field gradients, in VASP, 2 runs (170 to 171 atoms): 907 to 1,077 s each on 16 vCPUs (AMD EPYC, Intel Xeon)."]}